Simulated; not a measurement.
{"material": "amorphous Ti₀.₇Sc₀.₃O₁.₈₅ on GaN", "family": "amorphous insulators on GaN and silicon carbide", "design": {"channel": "GaN", "host": "Ti", "guest": "Sc", "share": 0.3, "nitrogen": 0}, "what": "one cell of amorphous Ti₀.₇Sc₀.₃O₁.₈₅", "formula": "Sc12Ti28O74", "method": "Quenched from the melt with the learned potential PET-MAD, which also gave the vibrations, and relaxed with its cell in r²SCAN (our DFT code). The gap with vibrations is from one snapshot, so its difference from the gap at rest is noisy. A gap is at Γ. It passes over one filled level for every 20 anions, and up to as many empty ones that are spread over fewer than ten atoms. The number of empty levels that are passed over is 0 in r²SCAN, 0 in HSE06, and in dielectric-dependent PBE0 0 at rest and 1 in the snapshot. So those four gaps may not all end on the same level. With no empty level passed over in each, and the same filled ones, the gaps would be 3.33, 4.55, 4.85 and 4.57 eV. Our DFT code is version 0.2.0, and VASP is version 6.6.1, in our patched build r10. PET-MAD gives forces in two ways, as the gradient of its energy and by a quicker direct prediction, which needn't agree with it. This cell was quenched with the gradient, and the glasses in the method's own check against measurements with the direct forces. The optical permittivity is from r²SCAN in VASP.", "check_against_measurements": {"summary": "Barriers for holes were compared with 18 photoemission values from three groups, mostly of simple oxides on GaN. A change of insulator within one group's values was 0.63 eV off, against 1.03 eV for predicting no change, but among the metal oxides alone it was hardly better than predicting no change. Barriers for electrons failed the same check (1.6 eV off, no better than no change), and oxynitrides, the interface's own dipole and the other properties are unchecked.", "properties": {"barrier for holes": {"bar": "missed, with an error in a change of 0.63 eV, where 0.5 was allowed and predicting no change gives 1.03", "least_change_taken_as_resolved": "0.65 eV"}}, "failed": {"barrier for electrons": "an error in a change of 1.63 eV, against a bar of 0.50 and 1.60 for predicting no change"}}, "known_limit": "Against 12 measured cases on GaN and SiC, ten of this method's conduction edges were within about 0.8 eV, as often high as low. MgO's was about 3 eV too low, and that of an oxide of Al and Ti 1.5 eV too high. So a change in the barrier for electrons between insulators was no better than predicting none.", "caveats": ["By our own rule, a cell is partly crystallised if its cations' strongest Bragg peak is over half a perfect crystal's. Glassy ones have 0.15 to 0.4 of it, and some lie between.", "The hybrid's gaps of these glasses can miss those of real films by about 2 eV either way. Silica's is 9.9 eV against a measured 8.9 (Afanas'ev and Stesmans, 2000), and MgO's barriers on GaN are 2.3 eV for holes and 0.1 for electrons, against a measured 1.2 and 2.8 (Supardan and colleagues, 2019)."], "quench_ps": 14.4, "partly_crystallised": false, "density_g_cm3": 3.684, "optical_permittivity_zz": 4.938, "gap_ev": {"r2scan": 3.329, "hse06": 4.548, "dielectric_dependent_pbe0": 4.851, "dielectric_dependent_pbe0_with_vibrations": 4.661}, "cations": {"Sc": {"anions_around": 6.417, "median_bond_angstrom": 2.141}, "Ti": {"anions_around": 5.571, "median_bond_angstrom": 1.928}}, "largest_force_left_ev_angstrom": 0.053, "structure_from_learned_potential": {"lattice_angstrom": [[11.141, 0.0, 0.0], [0.0, 11.141, 0.0], [0.0, 0.0, 11.141]], "sites_fractional": [["Ti", 0.51, 0.3492, 0.184], ["Sc", 0.1103, 0.9796, 0.3225], ["Sc", 0.5015, 0.327, 0.8732], ["Sc", 0.2991, 0.5118, 0.1127], ["Ti", 0.8195, 0.7482, 0.2408], ["O", 0.6227, 0.1872, 0.5682], ["O", 0.1167, 0.1263, 0.457], ["O", 0.1598, 0.9634, 0.6693], ["Ti", 0.8849, 0.9733, 0.1128], ["O", 0.4344, 0.3474, 0.0362], ["O", 0.5565, 0.878, 0.5904], ["O", 0.9896, 0.9367, 0.4596], ["Ti", 0.8188, 0.2292, 0.2397], ["O", 0.4269, 0.522, 0.5031], ["O", 0.483, 0.1654, 0.2205], ["O", 0.1886, 0.3483, 0.7926], ["O", 0.7097, 0.128, 0.348], ["O", 0.6914, 0.3282, 0.1738], ["O", 0.7721, 0.5594, 0.2764], ["Sc", 0.9082, 0.7967, 0.5431], ["O", 0.0534, 0.5915, 0.8908], ["Ti", 0.6473, 0.6374, 0.8752], ["Sc", 0.9083, 0.6548, 0.9943], ["Ti", 0.3852, 0.3847, 0.415], ["O", 0.8602, 0.4568, 0.0362], ["O", 0.6765, 0.0008, 0.8023], ["Ti", 0.3275, 0.6592, 0.5513], ["O", 0.9563, 0.3214, 0.206], ["O", 0.4962, 0.0076, 0.4112], ["Sc", 0.0251, 0.2743, 0.391], ["O", 0.2292, 0.7791, 0.8462], ["Ti", 0.5772, 0.8666, 0.7468], ["Ti", 0.0337, 0.3066, 0.7319], ["O", 0.3347, 0.8, 0.6285], ["O", 0.4638, 0.8817, 0.1626], ["O", 0.8416, 0.9178, 0.267], ["O", 0.1622, 0.5477, 0.2234], ["Ti", 0.6071, 0.7869, 0.4419], ["O", 0.1395, 0.7941, 0.2818], ["Ti", 0.3836, 0.9269, 0.5214], ["O", 0.381, 0.0509, 0.6322], ["Ti", 0.3737, 0.6991, 0.8242], ["O", 0.7939, 0.1249, 0.1097], ["Ti", 0.1876, 0.5036, 0.8415], ["Ti", 0.5427, 0.1576, 0.3822], ["O", 0.8344, 0.8211, 0.0744], ["O", 0.7015, 0.4269, 0.5606], ["O", 0.0297, 0.3328, 0.5626], ["O", 0.8576, 0.0164, 0.9392], ["Ti", 0.0672, 0.6451, 0.2949], ["Ti", 0.8284, 0.021, 0.4124], ["O", 0.4375, 0.8842, 0.8264], ["O", 0.2626, 0.9327, 0.4179], ["O", 0.3603, 0.4026, 0.2509], ["O", 0.9051, 0.7151, 0.3805], ["O", 0.9655, 0.3193, 0.8935], ["Ti", 0.0265, 0.3438, 0.0466], ["O", 0.1431, 0.991, 0.8971], ["O", 0.4426, 0.1715, 0.8039], ["O", 0.4018, 0.2288, 0.4839], ["O", 0.8381, 0.324, 0.4101], ["O", 0.1555, 0.4341, 0.0159], ["O", 0.3226, 0.5675, 0.925], ["O", 0.5581, 0.5121, 0.1544], ["O", 0.8253, 0.5797, 0.8358], ["O", 0.5302, 0.6768, 0.732], ["O", 0.4782, 0.3612, 0.6864], ["O", 0.6505, 0.6491, 0.4997], ["Ti", 0.9648, 0.6287, 0.7389], ["Ti", 0.7738, 0.2716, 0.5613], ["Ti", 0.4715, 0.2024, 0.6376], ["O", 0.955, 0.6587, 0.1686], ["O", 0.674, 0.2578, 0.9066], ["O", 0.619, 0.479, 0.8333], ["O", 0.7171, 0.781, 0.8032], ["O", 0.109, 0.2002, 0.0612], ["O", 0.9393, 0.1198, 0.3066], ["Sc", 0.798, 0.3947, 0.8638], ["Ti", 0.8324, 0.9092, 0.8174], ["Ti", 0.1028, 0.8589, 0.7854], ["Ti", 0.1717, 0.0536, 0.0471], ["O", 0.3358, 0.0698, 0.9912], ["O", 0.5092, 0.6977, 0.9499], ["O", 0.432, 0.7653, 0.4231], ["O", 0.6515, 0.7621, 0.2755], ["O", 0.5749, 0.0491, 0.0259], ["O", 0.0006, 0.5041, 0.406], ["O", 0.8734, 0.1246, 0.5392], ["O", 0.301, 0.5865, 0.7067], ["O", 0.9161, 0.9379, 0.6861], ["O", 0.7535, 0.8866, 0.4793], ["Ti", 0.1117, 0.4807, 0.5203], ["Sc", 0.5653, 0.5154, 0.63], ["Sc", 0.322, 0.8206, 0.2704], ["Ti", 0.0435, 0.0538, 0.585], ["O", 0.9525, 0.7919, 0.8642], ["O", 0.071, 0.5078, 0.6903], ["O", 0.1889, 0.6321, 0.4751], ["O", 0.2632, 0.0036, 0.1924], ["O", 0.3667, 0.6696, 0.1759], ["O", 0.0506, 0.7495, 0.6619], ["O", 0.0457, 0.1527, 0.7199], ["Sc", 0.8117, 0.5293, 0.4524], ["Sc", 0.5341, 0.7051, 0.1312], ["O", 0.7108, 0.635, 0.038], ["O", 0.0445, 0.9715, 0.1324], ["Sc", 0.3217, 0.0261, 0.8082], ["Ti", 0.7285, 0.4907, 0.1419], ["Ti", 0.6996, 0.1016, 0.9493], ["Ti", 0.4327, 0.0351, 0.1218], ["O", 0.8693, 0.6235, 0.6031], ["O", 0.2149, 0.3826, 0.4408], ["O", 0.5424, 0.3378, 0.3585], ["O", 0.8446, 0.3144, 0.7048]]}, "structure_after_r2scan": {"lattice_angstrom": [[11.003, -0.034, -0.053], [-0.034, 11.249, -0.002], [-0.053, -0.002, 11.158]], "sites_fractional": [["Ti", 0.5089, 0.3493, 0.1821], ["Sc", 0.1101, 0.9783, 0.3235], ["Sc", 0.5005, 0.3262, 0.8718], ["Sc", 0.2972, 0.5156, 0.1148], ["Ti", 0.82, 0.7507, 0.2394], ["O", 0.622, 0.1886, 0.5673], ["O", 0.1207, 0.1247, 0.4603], ["O", 0.1641, 0.9624, 0.6727], ["Ti", 0.8828, 0.9767, 0.1161], ["O", 0.4357, 0.341, 0.0351], ["O", 0.557, 0.8738, 0.5892], ["O", 0.9908, 0.9379, 0.4623], ["Ti", 0.818, 0.2312, 0.2421], ["O", 0.4228, 0.5189, 0.5036], ["O", 0.4827, 0.1655, 0.2202], ["O", 0.1905, 0.3516, 0.7921], ["O", 0.7087, 0.1275, 0.3491], ["O", 0.6919, 0.3299, 0.1741], ["O", 0.7704, 0.5608, 0.2753], ["Sc", 0.9093, 0.797, 0.5426], ["O", 0.054, 0.5937, 0.889], ["Ti", 0.6478, 0.6367, 0.8719], ["Sc", 0.9088, 0.6575, 0.9936], ["Ti", 0.3825, 0.3833, 0.4132], ["O", 0.8611, 0.4562, 0.0347], ["O", 0.6773, 0.0019, 0.8016], ["Ti", 0.326, 0.6582, 0.5526], ["O", 0.9587, 0.3186, 0.2076], ["O", 0.4945, 0.0079, 0.4111], ["Sc", 0.0296, 0.2691, 0.3914], ["O", 0.23, 0.7788, 0.8486], ["Ti", 0.5787, 0.869, 0.7466], ["Ti", 0.0345, 0.3064, 0.7317], ["O", 0.3333, 0.7986, 0.6267], ["O", 0.466, 0.8815, 0.1619], ["O", 0.842, 0.9183, 0.2689], ["O", 0.1617, 0.5494, 0.2261], ["Ti", 0.6063, 0.7836, 0.4416], ["O", 0.1389, 0.7944, 0.28], ["Ti", 0.3841, 0.9259, 0.5229], ["O", 0.3839, 0.0485, 0.6324], ["Ti", 0.3752, 0.6997, 0.8262], ["O", 0.7933, 0.1261, 0.1105], ["Ti", 0.188, 0.5054, 0.8402], ["Ti", 0.5398, 0.1571, 0.3823], ["O", 0.8331, 0.8239, 0.0767], ["O", 0.7027, 0.4258, 0.5605], ["O", 0.0293, 0.332, 0.5616], ["O", 0.8592, 0.0178, 0.9413], ["Ti", 0.0665, 0.6468, 0.2967], ["Ti", 0.8281, 0.0213, 0.4133], ["O", 0.4383, 0.8847, 0.8251], ["O", 0.262, 0.9302, 0.4177], ["O", 0.3592, 0.4036, 0.2485], ["O", 0.9075, 0.7173, 0.3802], ["O", 0.9663, 0.3197, 0.8929], ["Ti", 0.0266, 0.3435, 0.047], ["O", 0.141, 0.9896, 0.8991], ["O", 0.4399, 0.1722, 0.8024], ["O", 0.3979, 0.2279, 0.4825], ["O", 0.8381, 0.3215, 0.4082], ["O", 0.1546, 0.4352, 0.0167], ["O", 0.3231, 0.5684, 0.9265], ["O", 0.5565, 0.511, 0.1501], ["O", 0.8232, 0.581, 0.8346], ["O", 0.5311, 0.6745, 0.7319], ["O", 0.4773, 0.3595, 0.6849], ["O", 0.6484, 0.6462, 0.499], ["Ti", 0.9647, 0.6279, 0.7368], ["Ti", 0.7759, 0.2708, 0.5599], ["Ti", 0.4695, 0.2024, 0.6363], ["O", 0.9536, 0.6594, 0.1682], ["O", 0.6744, 0.2581, 0.9059], ["O", 0.6177, 0.4781, 0.8336], ["O", 0.7173, 0.7837, 0.8067], ["O", 0.1114, 0.2007, 0.0599], ["O", 0.9395, 0.1182, 0.3077], ["Sc", 0.7977, 0.3949, 0.8634], ["Ti", 0.8343, 0.9113, 0.8197], ["Ti", 0.1029, 0.8594, 0.7891], ["Ti", 0.1722, 0.055, 0.0482], ["O", 0.3366, 0.0679, 0.9908], ["O", 0.5102, 0.6996, 0.949], ["O", 0.4317, 0.7639, 0.4219], ["O", 0.6515, 0.7614, 0.2761], ["O", 0.5758, 0.0491, 0.0249], ["O", 0.9956, 0.5057, 0.4059], ["O", 0.8752, 0.1247, 0.5395], ["O", 0.3, 0.5874, 0.7084], ["O", 0.9195, 0.9395, 0.6888], ["O", 0.7541, 0.8859, 0.4793], ["Ti", 0.1081, 0.4789, 0.5177], ["Sc", 0.5648, 0.5121, 0.6301], ["Sc", 0.3236, 0.8211, 0.2688], ["Ti", 0.0476, 0.053, 0.5879], ["O", 0.9528, 0.7941, 0.8673], ["O", 0.068, 0.5063, 0.6883], ["O", 0.1847, 0.6313, 0.4768], ["O", 0.2652, 0.0043, 0.1931], ["O", 0.3677, 0.6716, 0.1755], ["O", 0.05, 0.7497, 0.6647], ["O", 0.0534, 0.1543, 0.7197], ["Sc", 0.8079, 0.5297, 0.4511], ["Sc", 0.5357, 0.7057, 0.1298], ["O", 0.7127, 0.6348, 0.037], ["O", 0.0444, 0.9744, 0.1349], ["Sc", 0.3216, 0.0265, 0.8078], ["Ti", 0.7291, 0.4918, 0.1402], ["Ti", 0.7007, 0.103, 0.9494], ["Ti", 0.4335, 0.0342, 0.1231], ["O", 0.8683, 0.6253, 0.6005], ["O", 0.2083, 0.38, 0.4324], ["O", 0.5405, 0.3368, 0.3589], ["O", 0.8459, 0.313, 0.7049]]}, "run_times": ["r²SCAN and HSE06 on the channel's crystal in our DFT code (4 atoms): 11 s on 16 vCPUs (Intel Xeon).", "melt and quench of the insulator on the channel with PET-MAD, 10 runs (291 atoms): 641 to 2,564 s each on 16 vCPUs (AMD EPYC, Intel Xeon).", "r²SCAN relaxation of the stack in our DFT code, 10 runs (381 atoms): 397 to 714 s each on 16 vCPUs (AMD EPYC, Intel Xeon).", "melt, quench and vibrations of the glass with PET-MAD, on its energy's gradient, 6 runs (114 atoms): 3,923 to 4,163 s each on 4 vCPUs (AMD EPYC).", "r²SCAN relaxation of the glass in our DFT code, 6 runs (114 atoms): 209 to 2,158 s each on 16 vCPUs (AMD EPYC, Intel Xeon).", "levels of the glass in our DFT code, once with HSE06 and twice with dielectric-dependent PBE0, 6 runs (114 atoms): 312 to 737 s each on 16 vCPUs (AMD EPYC, Intel Xeon)."]}